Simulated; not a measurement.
{"formula": "CuScS2", "space_group": "P2/m", "property": "spin–orbit splittings at the band edges", "method": {"name": "r²SCAN with spin–orbit coupling", "program": "dft", "known_error": "In our tests on 11 semiconductors with no atom heavier than tellurium, r²SCAN's split-off energies were typically 5% under the measured ones (in Carrier and Wei, arXiv:cond-mat/0403409), while its gaps are usually too narrow, and its spin splittings have had only one test against measurement (Sakano et al., arXiv:1205.3005)."}, "notes": ["The bands, and so the gap, were made self-consistent with spin–orbit coupling, with no atom moved.", "The crystal has an inversion, which with time reversal keeps every level twofold, so no band's spins are split.", "Coordinates of k are in the reciprocal axes of the conventional cell.", "The remaining notes are on the crystal's structure and ground state.", "r²SCAN puts Cu's and Ag's filled d levels too high, so such a compound's gap is typically 0.6 to 1.1 eV too narrow, and can close."], "values": {"r²SCAN_gap_without_the_coupling_eV": 0.9, "r²SCAN_gap_with_the_coupling_eV": 0.9, "valence_top_at": "Γ", "conduction_bottom_at": "zone-boundary point k = (0.5, 0.5, −0.5)", "valence_spin_splitting_meV": 0, "valence_spin_splitting_coefficient_α_eV_Å": 0, "conduction_spin_splitting_meV": 0, "conduction_spin_splitting_coefficient_α_eV_Å": 0}, "measured": ["Measured on ScCuS2 (P3m1): band gap 2.05 eV (powder, diffuse reflection spectroscopy)."], "structure": {"cell": {"a": 6.049, "b": 3.728, "c": 6.44, "beta": 90.01}, "sites": [["Cu", "2m", 0.3839, 0, 0.3239], ["Sc", "1a", 0, 0, 0], ["Sc", "1f", 0, 0.5, 0.5], ["S", "2m", 0.238, 0, 0.667], ["S", "2n", 0.2416, 0.5, 0.165]], "relaxed_in": "r²SCAN", "starting_structure": "a calculated one from the Alexandria database"}, "ground_state": {"method": "r²SCAN", "program": "dft", "energy_above_hull_meV_per_atom": 0, "magnetic_order": "none"}, "notes_on_the_results": {"notes": ["Without the coupling, the valence edge at Γ has three levels within 94 meV. With it, the second pair of levels there lies 46 meV lower than the first, and the third 94 meV lower. The closest fit to one threefold level has a split-off energy of 10 meV. That doesn't count as a value, since unrelated levels can fit so small an energy by chance.", "Without the coupling, the conduction edge isn't a threefold level that lies clear of the other bands, so it gets no split-off energy."]}, "run_times": {"this_property": ["r²SCAN+SOC single point with band energies (8 atoms, 90 k-points, with a search for the band edges over many further k-points): 8 s on 16 vCPUs (AMD EPYC)."]}}